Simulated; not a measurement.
{"formula": "K2TcI6", "space_group": "P2_1/c", "property": "lattice thermal conductivity", "of": {"temperature_K": 600}, "method": {"name": "the phonons' Boltzmann equation with three-phonon, four-phonon and isotope scattering but none by spins, and wave-like tunnelling between branches, on forces from r²SCAN+rVV10", "program": "The DFT code, phono3py 4.13 and FourPhonon 1.3, with our own scripts for the force constants", "known_error": "In our tests near 300 K, some in PBEsol, crystals that were too anharmonic for this method or had imaginary modes came out at 0.3 to 4 times the measured value."}, "notes": ["The forces are those of the antiferromagnetic state that was calculated, at 0 K. Heat that the spins carry is left out, and so is their scattering of phonons. That scattering would lower the lattice's part, above all where the spins are disordered. In our test at 300 K, MnF₂, MnO and MnTe, and NiO and Fe₂O₃ with a U, came out at 0.7 to 1.4 times their measured conductivities, but Cr₂O₃ at 3.4 times.", "An element's sites are numbered in the order in which the structure lists them.", "Tc is taken as one isotope, and the defects that radioactive decay leaves in a real crystal, which lower its conductivity, are left out.", "Wavevectors q are in the reciprocal axes of the conventional cell.", "The values leave out spin–orbit coupling.", "The remaining notes are on the crystal's structure and ground state.", "Without a U, the gap in r²SCAN+rVV10 of a compound with moments on an open d shell can be several times too narrow.", "With spin–orbit coupling a gap in r²SCAN+rVV10 is usually too narrow, so it needn't be nearer the real one than the gap without.", "r²SCAN+rVV10 can choose the wrong magnetic order, or give one to a crystal that really has none."], "caution": "Some of these results are doubtful; see the notes after them.", "values": {"conductivity_W_per_m_K": null}, "structure": {"cell": {"a": 7.715, "b": 7.965, "c": 13.52, "beta": 124.19}, "sites": [["K", "4e", 0.2777, 0.0705, 0.7508], ["Tc", "2a", 0, 0, 0], ["I", "4e", 0.1696, 0.501, 0.7408], ["I", "4e", 0.2216, 0.7128, 0.0288], ["I", "4e", 0.3259, 0.1943, 0.0361]], "relaxed_in": "r²SCAN+rVV10", "starting_structure": "a measured one from the Crystallography Open Database"}, "ground_state": {"method": "r²SCAN+rVV10", "program": "dft", "energy_above_hull_meV_per_atom": 0, "magnetic_order": "antiferromagnetic"}, "notes_on_the_results": {"notes": ["The conductivity isn't settled, since in displacements as large as thermal motion's at 600 K the cubic forces are 33.7% of the harmonic ones, and we trust force constants of the lattice at rest only up to 30%. The fitted force constants give no imaginary phonon.", "Its phonons' widths are on average 19.1% of their frequencies, counting none as over 100%, where we trust this perturbation theory only up to 8%. Without four-phonon scattering, whose calculated rates are unsure once they are so high, the mean width would be 10.9%. The solution itself came to 0.21 W/(m K), as a mean over directions. That and the figures below may be far off, and count as no values. In our tests, crystals that were too anharmonic mostly came out at 0.4 to 0.9 times their measured conductivities, but CuI at 4 times. The force constants were fitted to the forces in 78 randomly displaced supercells, with Born charges found by perturbation theory with PBEsol+U, on the crystal as relaxed in that, with a U of 3.5 eV on Tc.", "By direction, the solution came to 0.19 W/(m K) along a, 0.20 along b and 0.21 along c, and its principal values are 0.18, 0.20 and 0.24. The lowest lies 18° from a.", "The heat capacity is 1.08 MJ/(m³ K). In displacements as large as classical thermal motion's, the cubic forces are 34% of the harmonic ones. The strongest bonds set that figure, which says little of a loosely held atom. Over all the modes, most of which carry little heat, the phonons' widths are on average 19.1% of their frequencies, and would be 10.9% without four-phonon scattering. Four-phonon collisions make 33% of the scattering of those that carry the heat.", "Half of the heat is carried by phonons below 16 cm⁻¹, and nine tenths below 78, in a spectrum that reaches 203 and whose widest gap runs from 142 to 174. Half is carried by free paths of over 4.6 nm, in modes that hold 0.72% of the heat capacity. Half is carried by phonons that are faster than 1.1 km/s, and half by those that live longer than 3.7 ps. These medians follow whichever modes still carry the heat, so more scattering can raise them.", "By frequency, in steps of 20 cm⁻¹ from zero, the shares of the heat are 64, 22, 2, 2, 1, 0, 0, 0, 1 and 7%. By branch, counted from the lowest at each wavevector, the first 6 carry 22, 29, 24, 3, 3 and 2%, and the other 48 together 17%.", "These are the 8 modes with the largest shares of the heat on this mesh of 405 wavevectors, each with its number of equivalent wavevectors, its frequency, speed and lifetime, and their joint share: branch 2 at q = (1/9, 0, −1/5), ×2, 5 cm⁻¹, 1.5 km/s, 19 ps, 2.4%; branch 2 at q = (1/9, 1/9, −1/5), ×4, 9 cm⁻¹, 1.6 km/s, 9.9 ps, 2.4%; branch 2 at q = (0, 1/9, 0), ×2, 7 cm⁻¹, 1.5 km/s, 22 ps, 2.3%; branch 3 at q = (0, 1/9, 0), ×2, 9 cm⁻¹, 1.9 km/s, 12 ps, 2.2%; branch 3 at q = (1/9, 0, 0), ×2, 14 cm⁻¹, 2.2 km/s, 7.1 ps, 2.2%; branch 3 at q = (1/9, 1/9, 0), ×4, 17 cm⁻¹, 2.2 km/s, 4.7 ps, 2.1%; branch 3 at q = (0, 1/9, 1/5), ×4, 17 cm⁻¹, 2.1 km/s, 4.8 ps, 2.1%; branch 3 at q = (1/9, 1/9, −1/5), ×4, 15 cm⁻¹, 2.0 km/s, 5.4 ps, 2.1%. The modes nearest Γ also stand for the longer waves that the mesh misses, so their shares, and those of the lowest frequencies, depend on the mesh. The four-phonon rates are sampled at random, so the lifetime and share of a mode that is scattered mostly that way can be far off.", "It would be 30% higher without four-phonon scattering, the same with one isotope of each element, and the same by relaxation times. Tunnelling between modes gives 55% of it, or 0.12 W/(m K), which is left out of the shares of the heat above. Our own correction for the longest sound waves, which phono3py's mesh samples poorly, gives 7% of the conductivity. In grains of 100 nm, whose walls scatter every phonon, it is 0.20 W/(m K), or 95% as much. That includes 0.12 W/(m K) of tunnelling, which was calculated again with the walls' scattering added to the modes' widths. Of the heat in those grains, tunnelling aside, half is carried below 17 cm⁻¹ and nine tenths below 83, and the lowest three branches carry 72%. With tunnelling, the conductivity within such a grain is 0.18 W/(m K) along a, 0.20 along b and 0.20 along c. Tunnelling isn't calculated again for the mean values without four-phonon scattering and with one isotope of each element, but is held at 0.12 W/(m K).", "By the fitted force constants, the lowest optical mode at Γ is 28 cm⁻¹, moving the atoms mostly along a, with 82% of its kinetic energy on I (36% on I2 and 30% on I3) and 13% on Tc; and the lowest mode of the waves that double the cell, at q = (1/2, 0, 0), is 12 cm⁻¹, with 81% of its kinetic energy on I (32% on I1 and 25% on I3) and 11% on Tc. Under 40 cm⁻¹ the fit can be off by tens of cm⁻¹, and can hide a weak instability. A mode can be low because its atoms are heavy, so these shares needn't show which atom is held most loosely.", "At 600 K its phonons are strongly damped. Heat then also shifts their frequencies, which is left out, and can change the value by a third or more.", "A separate calculation of its harmonic spectrum, by frozen waves, found no imaginary mode at its own wavevectors.", "The remaining notes are on the crystal's structure and ground state.", "An estimate puts this formula's other structure higher. It rests on a stored DFT result in the DFT code's r²SCAN, shifted by a fit to the scale of the DFT code's r²SCAN+rVV10. Only the shift depends on a structure that a learned potential relaxed.", "The ground state's band edges weren't searched for again with spin–orbit coupling, so its gap with that may be too wide."]}, "run_times": {"this_property": ["Drawing of randomly displaced supercells: 1 s on 4 vCPUs (AMD EPYC).", "r²SCAN+rVV10 single point, 82 runs (spin-polarised): from 23 s (54 atoms, 4 k-points) to 1.9 min (90 atoms, 2×2×2 k-mesh) on 16 vCPUs, summing to 68 min.", "PBEsol+U single point (18 atoms, 18 k-points, spin-polarised): 47 s on 4 vCPUs (AMD EPYC).", "PBEsol+U relaxation, 2 runs (18 atoms, spin-polarised): 31 s (60 k-points, 2 steps) and 33 s (18 k-points, 7 steps) on 16 vCPUs (AMD EPYC).", "PBEsol+U single point with band energies, 3 runs (18 atoms, 60 k-points, spin-polarised): from 42 s (bands at 35 k-points) to 1.7 min (bands at 101 k-points) on 16 vCPUs (AMD EPYC), summing to 3.5 min.", "PBEsol+U DFPT permittivity and Born charges with their ground state (18 atoms, 36 k-points, further k-points of its own for the field's response, spin-polarised): 9.4 min on 16 vCPUs (AMD EPYC).", "phono3py and FourPhonon, phonon Boltzmann transport with three-phonon scattering and randomly sampled four-phonon processes, after a fit of force constants to given forces (18 atoms, 405 three-phonon q-points): 6.2 min on 16 vCPUs (AMD EPYC).", "Together these used 24 vCPU-hours."]}}